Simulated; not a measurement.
{"formula": "Au2F", "space_group": "P4/nmm", "property": "band gap", "method": {"name": "HSE06, without phonons or spin–orbit coupling, but for the values that name the coupling", "program": "dft", "known_error": "In our tests HSE06 closed several narrow gaps, of up to 0.3 eV, and an optical one of 0.75 eV. A zero can also be false where the real crystal has a lower symmetry."}, "notes": ["The calculation keeps the crystal's symmetry, so it could miss a gap that needs orbitals or charges to order, or atoms to pair."], "caution": "The crystal's structure or ground state is in some doubt; see the notes after the results.", "structure": {"origin_choice": 2, "cell": {"a": 3.661, "c": 7.097}, "sites": [["Au", "2c", 0.25, 0.25, 0.1002], ["Au", "2c", 0.25, 0.25, 0.729], ["F", "2c", 0.25, 0.25, 0.4269]], "relaxed_in": "r²SCAN", "starting_structure": "a calculated one from the Open Quantum Materials Database"}, "values": {"band_gap_eV": 0.0, "band_gap_with_spin_orbit_eV": 0.0}, "ground_state": {"method": "r²SCAN", "program": "dft", "energy_above_hull_meV_per_atom": 69, "band_gap_eV": 0.0, "band_gap_with_spin_orbit_eV": 0.0, "magnetic_order": "none"}, "notes_on_the_results": {"notes": ["When HSE06 is made self-consistent with spin–orbit coupling, there is still no gap.", "The remaining notes are on the crystal's structure and ground state.", "The crystal's relaxation moved far from the starting structure.", "Another structure of this formula, one built by analogy with a form of Ag₂F, in space group C2/m, lies 33 meV per atom below the crystal."]}, "run_times": {"this_property": ["HSE06 single point with band energies (6 atoms, 144 k-points, bands at 5 k-points): 15 s on 16 vCPUs (Intel Xeon).", "r²SCAN+SOC single point with band energies (6 atoms, 294 k-points, with a search for the band edges over many further k-points): 8 s on 16 vCPUs (Intel Xeon).", "HSE06+SOC single point (6 atoms, 144 k-points): 1.9 min on 16 vCPUs (Intel Xeon).", "Together these used 36 vCPU-minutes."]}}